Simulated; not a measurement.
{"formula": "KMnF3", "space_group": "Pm-3m", "property": "the elastic constants, and the bulk, shear and Young's moduli", "method": {"name": "small strains, starting from the crystal as relaxed in BEEF-vdW", "program": "VASP 6.6.1", "run_in": "BEEF-vdW", "as_run": ["VASP strained the relaxed crystal, in BEEF-vdW."], "in_general": "The cell is strained slightly along each independent direction, its atoms are relaxed, and the elastic constants are read from the stresses, in the ground state's own method and magnetic order. The moduli are Hill's means for a dense polycrystal at 0 K. They say how a perfect crystal gives at first, and nothing of when it yields or breaks. Our DFT code, VASP or ABINIT gives the forces and stresses, and our own scripts fit the constants to them. Outside our DFT code they also relax the atoms, and they correct VASP's stress for its cutoff."}, "notes": ["VASP strained the relaxed crystal, in BEEF-vdW."], "caution": "Some of these results are doubtful; see the notes after them.", "structure": {"cell": {"a": 4.3}, "sites": [["K", "1a", 0, 0, 0], ["Mn", "1b", 0.5, 0.5, 0.5], ["F", "3c", 0, 0.5, 0.5]], "relaxed_in": "BEEF-vdW", "starting_structure": "a measured one from the Crystallography Open Database"}, "values": {"bulk_modulus_in_GPa": null, "shear_modulus_in_GPa": null, "Young's_modulus_in_GPa": null}, "notes_on_the_results": {"notes": ["Stiffness: no reliable result. A strained cell lies 0.3 meV per atom higher than it would if its stress were linear in the strain, so the stresses give no reliable elastic constants. That can happen where a strain lets an open shell's orbitals or spins settle into another state, or where the crystal is near an instability.", "A linear fit to the stresses all the same gives, in GPa, C₁₁ = 98.6, C₁₂ = 37.7, C₄₄ = 26.2 (atoms relaxed under strains of about 1%). Hill's mean of those gives a bulk modulus of 58.0 GPa and a shear modulus of 27.8 GPa. These numbers may be far off, and don't count as results."]}, "run_times": {"this_calculation": ["The learned potential PET-OMat, finite-difference Hessian to precondition DFT's relaxation, 3 runs (10 atoms): 1 s each on 4 vCPUs (AMD EPYC), summing to 3 s.", "VASP, BEEF-vdW relaxation in a fixed cell for the elastic constants, 3 runs (10 atoms, 5×5×5 k-mesh, spin-polarised, 1 step): 58 s to 3.4 min each on 16 vCPUs, summing to 7.1 min.", "Together these used 1.9 vCPU-hours."]}}